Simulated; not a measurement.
{"material": "amorphous Si₆₈N₃₂ at 2.447 g/cm³", "nominal_atomic_percent": {"N": 32.0, "Si": 68.0}, "how_its_cells_were_made": "Learned potentials (NEPs) cooled 6 melts of about 100 atoms (starting temperature 3100 to 3300 K) at 5.5 to 23 K/ps, at the stated density. Of several coolings of each, the amorphous one of lowest energy was annealed by the learned potential PET-MAD. The amorphous ones were 5 from NEP89 and 1 from the NEP fitted to PBEsol. VASP, in r²SCAN+rVV10 without spin, then relaxed each glass's atoms at 0 K. Springs hindered gas molecules from forming while it was hot. The density is an input. So fast a quench leaves far more dangling bonds than a real film has, and the composition may really crystallise or unmix.", "cell": "Number 4 of 6. One cell's values scatter about the glass's.", "atoms_in_the_cell": {"N": 32, "Si": 68}, "structure": {"method": "A learned potential's quench, last relaxed in r²SCAN+rVV10 by our DFT code.", "cubic_cell_side_angstrom": 11.696, "positions_angstrom": {"N": [[1.67, 10.62, 10.02], [5.87, 9.69, 1.25], [6.84, 1.88, 10.23], [8.74, 10.1, 7.35], [11.07, 9.07, 5.82], [6.45, 11.41, 8.54], [8.73, 9.86, 1.55], [9.09, 0.45, 9.25], [6.99, 0.47, 1.81], [8.17, 1.34, 6.89], [9.94, 2.34, 4.76], [9.45, 4.99, 3.88], [10.93, 1.93, 7.69], [0.6, 0.62, 3.54], [11.07, 9.85, 3.17], [5.62, 2.34, 7.85], [9.13, 7.23, 0.86], [4.18, 0.94, 9.93], [9.21, 7.88, 3.75], [4.66, 10.03, 10.41], [11.54, 0.98, 10.5], [9.1, 1.4, 0.2], [5.44, 7.47, 11.53], [10.31, 0.06, 5.62], [1.5, 9.09, 7.67], [0.08, 10.95, 1.1], [2.58, 0.01, 0.24], [7.34, 10.96, 11.01], [8.3, 2.95, 2.39], [9.68, 0.47, 2.7], [6.91, 8.65, 9.27], [11.29, 10.95, 8.09]], "Si": [[4.84, 6.8, 1.38], [6.33, 10.22, 9.8], [10.19, 10.69, 1.94], [0.83, 10.74, 2.78], [10.65, 5.0, 2.55], [9.23, 5.44, 0.7], [4.05, 3.1, 7.46], [2.41, 3.4, 9.24], [3.32, 1.2, 1.28], [10.39, 10.42, 6.66], [2.81, 9.41, 3.35], [6.17, 3.32, 10.97], [8.68, 6.4, 4.57], [0.43, 6.63, 3.39], [7.18, 2.78, 7.18], [0.92, 11.52, 11.38], [11.49, 6.1, 9.63], [5.9, 7.27, 9.88], [0.55, 4.55, 6.31], [6.7, 3.67, 5.11], [2.0, 5.54, 10.13], [5.68, 1.18, 9.11], [0.25, 3.32, 1.43], [7.42, 4.07, 1.29], [11.22, 6.3, 7.32], [2.93, 8.21, 1.36], [0.7, 8.13, 6.48], [10.65, 7.78, 0.16], [8.91, 6.53, 7.01], [4.7, 5.36, 7.59], [4.81, 9.3, 6.14], [9.82, 1.58, 6.34], [8.12, 0.79, 10.62], [0.98, 6.99, 1.16], [7.24, 10.65, 0.98], [10.77, 0.68, 8.94], [5.38, 0.69, 2.56], [10.78, 8.51, 4.17], [5.06, 2.84, 3.63], [2.75, 7.67, 5.14], [3.85, 2.45, 10.96], [9.95, 4.4, 10.3], [6.08, 8.49, 2.58], [8.44, 4.54, 8.35], [5.59, 4.87, 2.44], [2.71, 1.63, 6.22], [6.43, 5.88, 4.37], [1.97, 4.89, 0.73], [8.45, 8.23, 2.17], [8.46, 8.59, 8.31], [10.62, 2.24, 11.42], [3.12, 8.57, 7.51], [4.99, 6.93, 5.82], [8.49, 1.36, 1.84], [10.57, 8.41, 9.7], [0.9, 2.6, 7.47], [8.75, 3.41, 4.03], [0.64, 9.86, 8.91], [4.72, 9.05, 0.13], [1.57, 1.91, 2.77], [1.92, 5.26, 4.68], [8.06, 11.62, 7.92], [2.83, 3.06, 4.36], [3.67, 6.88, 9.0], [3.34, 11.21, 10.44], [6.42, 5.1, 9.29], [10.62, 0.83, 4.09], [4.96, 10.25, 3.89]]}}, "density": {"method": "It's an input.", "g_per_cm3": 2.45}, "pressure": {"method": "The static pressure at that density, in r²SCAN+rVV10 by our DFT code.", "known_error": "It was within 1.5 GPa of VASP's in 19 films. It depends on the quench, and isn't a prediction of a deposited film's stress.", "gpa": -3.1}, "thermal_conductivity": {"method": "Calculated by the harmonic theory of Allen and Feldman, in r²SCAN+rVV10 without spin, by our plane-wave PAW DFT code. That relaxed the cell's atoms again at its volume, to 0.003 eV/Å, and found its force constants by perturbation theory, at 500 eV and the k-point (¼, ¼, ¼). They were interpolated to 4×4×4 wavevectors, with the long-ranged forces of the Born charges. A mode's diffusivity sums its couplings to the others by the heat flux, and we gave that sum's delta function a Gaussian's standard deviation of 1.3 meV, which is four spacings of the lower half of the modes. The modes have Bose–Einstein statistics, and the structure is frozen at every temperature. Anharmonicity, the long free paths of sound waves, any electrons' heat and a film's interfaces are left out.", "known_error": "It failed its check, and can read far too low. For 17 films of silicon nitride, silicon and carbon at room temperature, it gave a median 0.7 of the measured value, and 0.4 to 1.0 for eight in ten. It told them apart no better than one constant does. Hydrogenated silicon came out at a third of the measured value, and a bulk diamond-like carbon at under a tenth. Three carbon films read 0.8 to 1.5 at room temperature, and 0.4 to 0.9 at 100 K.", "cautions": ["Some of these results are doubtful; see the notes after them."], "at_300_k_w_per_m_k": 0.821, "along_x_y_and_z_at_300_k_w_per_m_k": [0.861, 0.775, 0.828], "by_temperature_w_per_m_k": {"100 K": 0.411, "150 K": 0.587, "200 K": 0.699, "250 K": 0.772, "300 K": 0.821, "400 K": 0.88, "500 K": 0.913, "600 K": 0.932}, "notes_on_the_results": {"cautions": ["In this cell, halving or doubling the Gaussian changes the value at 100 K by 15%."]}}, "dielectric_response": {"method": "Perturbation theory in r²SCAN+rVV10 by our DFT code, on a shifted 2×2×2 mesh, with the ions' part from the harmonic modes at Γ. One soft mode can dominate that part in a cell.", "known_error": "These weren't checked against measurements, and defect levels in a quenched cell's gap can inflate them. In 16 cells the electronic constant was a median 7% above that of a method in VASP, and the static one 11%.", "electronic_dielectric_constant": 11.0, "static_dielectric_constant": 14.3, "mean_born_charges_e": {"N": -3.14, "Si": 1.48}}, "run_times": ["r²SCAN+rVV10 relaxation, perturbation theory with a field and Allen–Feldman sums in our DFT code (100 atoms): 945 s on 16 vCPUs (AMD EPYC)."]}